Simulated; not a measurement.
{"formula": "La4Pt2Ga5", "space_group": "P2/m", "property": "relaxed structure and formation energy", "method": {"name": "r²SCAN", "program": "our DFT code", "known_error": "On alloys and other crystals with few anions or none in our tests, it missed measured formation enthalpies by 0.05 eV per atom and volumes by 1.5% on average. Its competing phases and elements may have used any of our builds. Put on one zero, their energies agreed within 0.13 meV per atom in nine of ten, but about one magnetic run in fifty ended in another state."}, "notes": ["The values with spin–orbit coupling rest on a further run, with no atom moved. All the others leave it out. In our tests on six compounds, our DFT code and VASP differed by 0.01 eV per atom on average in the coupling's effect on the formation energy.", "The hull is built from a list of measured and predicted phases of these elements, in the same method. Most of those were relaxed by a learned potential and then loosely by DFT, which in a few left the potential's cell as it was.", "In our tests the cohesive energies of 22 transition metals missed by 0.4 eV per atom on average, and a compound carries its elements' errors in proportion.", "The states at the Fermi level are averaged over about 0.1 eV.", "A label such as La1 counts that element's sites, in the structure's order.", "The formation energy is relative to double hcp La, fcc Pt and α-Ga.", "Our list of phases has no other structure of this formula, so none was compared."], "caution": "Some of these results are doubtful; see the notes after them.", "structure": {"cell": {"a": 7.185, "b": 3.962, "c": 9.383, "beta": 93.45}, "sites": [["La", "2m", 0.2471, 0, 0.5621], ["La", "2m", 0.3233, 0, 0.125], ["Pt", "2n", 0.4274, 0.5, 0.3543], ["Ga", "1b", 0, 0.5, 0], ["Ga", "2n", 0.0552, 0.5, 0.2966], ["Ga", "2n", 0.294, 0.5, 0.8388]], "relaxed_in": "r²SCAN", "before_relaxation": {"source": "a guess, made by putting other elements into a known structure and scaling its cell", "space_group": "P2/m", "cell": {"a": 7.869, "b": 3.461, "c": 9.773, "beta": 94.09}, "sites": [["La", "2m", 0.2899, 0, 0.5658], ["La", "2m", 0.3092, 0, 0.1457], ["Pt", "2n", 0.4206, 0.5, 0.3603], ["Ga", "1b", 0, 0.5, 0], ["Ga", "2n", 0.0381, 0.5, 0.3308], ["Ga", "2n", 0.3446, 0.5, 0.8624]]}}, "values": {"formation_energy_eV_per_atom": -0.785, "energy_above_hull_meV_per_atom": 200, "cohesive_energy_eV_per_atom": 4.54, "band_gap_eV": 0.0, "states_at_fermi_level_per_eV_per_atom": 0.67, "unenhanced_sommerfeld_coefficient_mJ_per_K2_per_mol_of_atoms": 1.57, "density_g_per_cm3": 8.06, "volume_Å3_per_atom": 24.24, "magnetic_order": "none", "formation_energy_with_spin_orbit_eV_per_atom": -0.774, "band_gap_with_spin_orbit_eV": 0.0, "states_at_fermi_level_with_spin_orbit_per_eV_per_atom": 0.67, "dimensions_of_bonding": 3, "is_polar": false, "nearest_neighbours_Å": {"Ga–Ga": 2.67, "Pt–Ga": 2.7, "La–Pt": 2.99}, "neighbours": {"La1": "4 Pt (2 at 3.12 and 2 at 3.13 Å), 6 Ga (2 at 3.27, 2 at 3.28 and 2 at 3.41 Å) and 4 La (1 at 3.67, 1 at 3.88 and 2 at 3.96 Å)", "La2": "2 Pt at 2.99 Å, 8 Ga at 3.22 to 3.39 Å and 3 La (1 at 3.56 and 2 at 3.96 Å)", "Pt": "2 Ga at 2.70 and 2.78 Å, 1 Pt at 2.87 Å and 6 La (2 at 2.99, 2 at 3.12 and 2 at 3.13 Å)", "Ga1": "4 Ga (2 at 2.67 and 2 at 2.79 Å) and 4 La at 3.22 Å", "Ga2": "1 Pt at 2.70 Å, 2 Ga at 2.74 and 2.79 Å and 6 La (2 at 3.26, 2 at 3.28 and 2 at 3.41 Å)", "Ga3": "2 Ga at 2.67 and 2.74 Å, 1 Pt at 2.78 Å and 6 La (2 at 3.27, 2 at 3.33 and 2 at 3.39 Å)"}, "lowest_mixture_of_other_formulas": [{"formula": "LaGa2", "space_group": "P6/mmm", "share_of_atoms": 0.545, "formation_energy_eV_per_atom": -0.819, "structure_is_from": "the Materials Project"}, {"formula": "LaPtGa", "space_group": "Pnma", "share_of_atoms": 0.273, "formation_energy_eV_per_atom": -1.123, "structure_is_from": "the Materials Project"}, {"formula": "LaPt", "space_group": "Cmcm", "share_of_atoms": 0.182, "formation_energy_eV_per_atom": -1.273, "structure_is_from": "the Materials Project"}], "energy_above_that_mixture_meV_per_atom": 200}, "notes_on_the_results": {"notes": ["DFT reaches this structure both by itself and after a learned potential has taken the relaxation's first steps. No distortion of lower symmetry was looked for, except any that an order of spins or orbitals brings, so the crystal may be unstable against one.", "The crystal's relaxation moved far from the starting structure.", "No lower state came from starting with parallel spins."]}, "run_times": {"relaxation_and_ground_state": ["The learned potential PET-MAD, first guess at the structure, which DFT may not use (11 atoms): 16 s on 4 vCPUs (AMD EPYC).", "Our DFT code, r²SCAN single point, 3 runs (11 atoms): from 19 s (120 k-points, light settings) to 33 s (36 k-points, spin-polarised) on 4 vCPUs (AMD EPYC), summing to 77 s.", "Our DFT code, r²SCAN single point, 3 runs (11 atoms): from 10 s (120 k-points, spin-polarised, light settings) to 15 s (336 k-points) on 16 vCPUs (AMD EPYC), summing to 35 s.", "Our DFT code, r²SCAN relaxation, 5 runs (11 atoms): from 7 s (60 k-points, 2 steps) to 27 s (336 k-points, 5 steps) on 16 vCPUs (AMD EPYC), summing to 84 s.", "Our DFT code, r²SCAN single point with band energies (11 atoms, 168 k-points, bands at 252 k-points): 19 s on 16 vCPUs (AMD EPYC).", "Our DFT code, r²SCAN single point with density of states (11 atoms, 72 k-points, 576-point k-mesh for the density of states): 19 s on 16 vCPUs (AMD EPYC).", "Our DFT code, r²SCAN+SOC single point with density of states (11 atoms, 72 k-points, 576-point k-mesh for the density of states): 60 s on 16 vCPUs (AMD EPYC).", "Together these used 64 vCPU-minutes."]}}